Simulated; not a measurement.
{"formula": "Zr4BiAsP2", "space_group": "P-6m2", "property": "relaxed structure and formation energy", "method": {"name": "r²SCAN", "program": "dft", "known_error": "On compounds other than oxides and halides in our tests, it missed measured formation enthalpies by 0.06 eV per atom and volumes by 1.6% on average. Its competing phases and elements may have used one too. Put on one zero, their energies agreed within 0.13 meV per atom in nine of ten, but about one magnetic run in fifty ended in another state."}, "notes": ["A learned potential took the relaxation's first steps, and DFT finished it. No distortion of lower symmetry was looked for, except any that an order of spins or orbitals brings, so the crystal may be unstable against one.", "The values with spin–orbit coupling rest on a further run, with no atom moved. All the others leave it out.", "The hull is built from a list of measured and predicted phases of these elements, in the same method. Most of those were relaxed by a learned potential and then loosely by DFT, which in a few left the potential's cell as it was.", "In our tests the cohesive energies of 22 transition metals missed by 0.4 eV per atom on average, and a compound carries its elements' errors in proportion.", "Without spin–orbit coupling, which lowers free atoms of Tl, Pb, Bi and Po, the cohesive energy is too high.", "The states at the Fermi level are averaged over about 0.1 eV.", "A label such as Zr1 counts that element's sites, in the structure's order.", "Our list of phases has no other structure of this formula, so none was compared."], "values": {"formation_energy_eV_per_atom": -1.305, "energy_above_hull_meV_per_atom": 5, "cohesive_energy_eV_per_atom": 5.64, "band_gap_eV": 0.0, "states_at_fermi_level_per_eV_per_atom": 0.24, "unenhanced_sommerfeld_coefficient_mJ_per_K2_per_mol_of_atoms": 0.57, "density_g_per_cm3": 7.13, "volume_Å3_per_atom": 20.71, "magnetic_order": "none", "formation_energy_with_spin_orbit_eV_per_atom": -1.3, "band_gap_with_spin_orbit_eV": 0.0, "states_at_fermi_level_with_spin_orbit_per_eV_per_atom": 0.24, "dimensions_of_bonding": 3, "is_polar": false, "nearest_neighbours_Å": {"Zr–P": 2.59, "Zr–As": 2.81, "Zr–Bi": 3.03}, "neighbours": {"Zr1": "3 P at 2.61 Å, 3 As at 2.81 Å and 4 Zr (1 at 3.49 and 3 at 3.54 Å) [ZrP₃As₃ octahedron, angles 85 to 94°]", "Zr2": "3 P at 2.59 Å, 3 Bi at 3.03 Å and 3 Zr at 3.54 Å", "Bi": "6 Zr at 3.03 Å [trigonal prism]", "As": "6 Zr at 2.81 Å", "P": "6 Zr (3 at 2.59 and 3 at 2.61 Å)"}, "shortest_distances_of_other_pairs_Å": {"Bi–Bi": 3.81}, "lowest_mixture_of_other_formulas": [{"formula": "Zr2AsP", "space_group": "P6_3/mmc", "share_of_atoms": 0.5, "formation_energy_eV_per_atom": -1.499, "structure_is_by_analogy": true}, {"formula": "Zr2BiP", "space_group": "P6_3/mmc", "share_of_atoms": 0.5, "formation_energy_eV_per_atom": -1.121, "structure_is_by_analogy": true}], "energy_above_that_mixture_meV_per_atom": 5}, "structure": {"cell": {"a": 3.805, "c": 13.21}, "sites": [["Zr", "2g", 0, 0, 0.3678], ["Zr", "2h", "1/3", "2/3", 0.1576], ["Bi", "1a", 0, 0, 0], ["As", "1d", "1/3", "2/3", 0.5], ["P", "2i", "2/3", "1/3", 0.2609]], "relaxed_in": "r²SCAN", "before_relaxation": {"source": "a calculated one from the Open Quantum Materials Database", "space_group": "P-6m2", "cell": {"a": 3.805, "c": 13.295}, "sites": [["Zr", "2g", 0, 0, 0.3679], ["Zr", "2h", "1/3", "2/3", 0.1588], ["Bi", "1a", 0, 0, 0], ["As", "1d", "1/3", "2/3", 0.5], ["P", "2i", "2/3", "1/3", 0.2617]]}}, "notes_on_the_results": {"notes": ["Through its 3 As and 3 P, Zr1 shares a face with 1 Zr, edges with 9 Zr, and corners with 9 Zr (Zr–As/P–Zr 134 to 179°). Through its 3 P, Zr2 shares edges with 3 Zr, and corners with 9 Zr (Zr–P–Zr 95 to 179°). That count leaves out Bi.", "The formation energy is relative to ω-Zr (lower in r²SCAN than its usual form), rhombohedral Bi, black As (not its usual form) and black P (measured enthalpies usually start from red P or else from white P, which lies higher).", "No lower state came from starting with parallel spins.", "Its electrons could fill whole bands, but these overlap the next by at least 0.73 eV."]}, "run_times": {"relaxation_and_ground_state": ["The learned potential PET-MAD, first guess at the structure, which DFT may not use (8 atoms): 10 s on 4 vCPUs (Intel Xeon).", "r²SCAN single point, 5 runs (8 atoms): from 10 s (243 k-points, light settings) to 20 s (676 k-points) on 4 vCPUs (AMD EPYC), summing to 73 s.", "r²SCAN relaxation (8 atoms, 300 k-points, 5 steps): 20 s on 4 vCPUs (AMD EPYC).", "r²SCAN single point with band energies (8 atoms, 300 k-points, bands at 123 k-points): 24 s on 4 vCPUs (AMD EPYC).", "r²SCAN single point with density of states (8 atoms, 192 k-points, 1,536-point k-mesh for the density of states): 22 s on 4 vCPUs (AMD EPYC).", "r²SCAN+SOC single point with density of states (8 atoms, 192 k-points, 1,536-point k-mesh for the density of states): 34 s on 16 vCPUs (AMD EPYC).", "Together these used 19 vCPU-minutes."]}}